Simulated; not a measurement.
{"title": "Ligand's removal by a reducing agent's fragment, on bare Cu(111): first SiH₃Cl dissociates at its bond to Cl; and in this step the two parts join again and leave", "sort": "ligand's removal by a reducing agent's fragment", "process": "Steps of this sort occur in the reducing step of a metal's deposition. These molecules and this surface are one of many combinations that were calculated for comparison, and need not be a working process.", "equation": "Cl* + SiH₃* → SiH₃Cl", "notation": "A star marks what is bound to the surface.", "surface": "bare Cu(111), carrying the product of SiH₃Cl → SiH₃* + Cl*. Its Si atom is bonded to three Cu of the face's own", "molecules": ["SiH₃Cl, chlorosilane"], "series": [{"series": "on several surfaces: first SiH₃Cl dissociates at its bond to Cl; and in this step the two parts join again and leave", "what_changes": "the surface", "here": "bare Cu(111)"}, {"series": "on bare Cu(111): first a precursor of Si dissociates at its bond to Cl; and in this step the two parts join again and leave", "what_changes": "the rest of the precursor", "here": "SiH₃Cl"}], "method": {"slab": "The slab was cut from the bulk crystal, with 4 atomic layers. The lowest 2 are held at the bulk's places. The cell has r²SCAN+rVV10's own lattice constants. For this record DFT relaxed all but the 32 held atoms of the slab's 69 (Cu₆₄SiH₃Cl), in a periodic cell of 10.07 by 10.07 Å at 120° (0.88 nm²) that is 22.5 Å high.", "dft": "Plane-wave PAW DFT in our DFT code, with a cutoff of 510 eV (around which the plane waves fade out), a 4×4 mesh of k-points shifted from Γ by 0.5 and 0.5 of a step, Gaussian smearing of 0.2 eV and a dipole correction. Each gas is one molecule in a box, at the same cutoff. Structures were converged on r²SCAN+rVV10's own forces, to 0.03 eV/Å unless a doubt says otherwise, by our optimiser, in which a learned potential only chooses the next point. Each energy is then a single point with a search for lower electronic states, magnetic ones included. The values in rev-vdW-DF2 and RPBE are such single points on r²SCAN+rVV10's structures, and not those methods' own minima or saddles. RPBE has no dispersion term, so can put a state that dispersion binds, as it does a large adsorbed molecule, far too high. The values on a finer k-mesh are single points on the same structures.", "search": "Paths were searched with the potential PET-MAD (PET-MAD-S 1.6, learned from r²SCAN without spin), with D3(BJ) added. From 1 choice of reacting atoms it relaxed 283 poses with the bonds half made, tried to climb from 2 of them to saddles, and drove the bonds from 30 other starts, and found 20 paths, repeats included. A second learned potential made 119 further searches for saddles. 5 of the lowest paths were then tried in DFT. The record gives one that runs downhill from the gas if there is one, and otherwise the lowest, preferring those without side reactions. Each saddle has a negative curvature in DFT, and was followed down on both sides. A lower path, or another reaction altogether, may exist.", "zero_point_terms": "They are harmonic, from the vibrations of 11 atoms at and around the reacting bonds, with all the others held. Each is for r²SCAN+rVV10's own states, and needn't suit a method whose value is between others.", "warnings": "The optimiser's points go through the program's interface for dynamics, which can warn of a trajectory's energy whenever the search jumps to an unrelated structure. A real change of electronic state at a given structure shows against its single point, and is then listed as a doubt."}, "known_errors": ["This sort of step hasn't been checked against measurements. Where 17 of our saddles' energies from the gas were set against experiments, mostly for small molecules on silicon and metals, r²SCAN+rVV10 was off by 0.38 eV on average (70% of their mean size), and too low in 16. On the same structures the error was 0.30 eV (55%) in rev-vdW-DF2, 0.28 eV (51%) in RPBE.", "In 97 random steps of this kind, searched with one potential, a second search with twice the tries found a path more than 0.1 eV lower, or one with no barrier, in 16, where barriers averaged 0.9 eV. Three slower ones hadn't ended, and neither search can find a mechanism that wasn't among its routes.", "On our structures, mostly of non-metals, VASP's single points repeated 133 of r²SCAN+rVV10's barriers to 0.008 eV on average (1% of their mean size), and 159 reaction energies to 0.012 eV (1%). A finer k-mesh moved such values by under 0.01 eV on average (under 1%), and by 0.17 eV at most.", "Energies are electronic ones, extrapolated to no smearing, with no zero-point, thermal or entropy terms and no spin–orbit coupling. They hold for this slab and coverage, and the slab's size wasn't varied for this case."], "doubts": ["Some of these results are doubtful; see the notes after them."], "reacting_bonds": {"site_and_mechanism": "from neighbouring sites", "bonds_to_form": ["Si65–Cl69"], "bonds_free_to_break_or_stay": ["Si65–Cu53", "Si65–Cu56", "Si65–Cu57", "Cl69–Cu59", "Cl69–Cu60", "Cl69–Cu64", "H68–Cu57"]}, "outcome": "One saddle was found on the path. The path's largest rise is from the surface before the step to the products apart.", "values": [{"quantity": "barrier"}, {"quantity": "reverse barrier"}, {"quantity": "largest rise", "definition": "Each method's own largest rise from one state to a later one, between the reactants and the products, among the states that it calculated. In r²SCAN+rVV10 it's from the surface before the step to the products apart.", "eV": {"r²SCAN+rVV10": 1.35, "rev-vdW-DF2": 0.89, "RPBE": 0.91, "r²SCAN+rVV10 on a finer k-mesh": 1.37}, "agreement": "The slab's 2 methods with dispersion span 0.46 eV, or 34% of r²SCAN+rVV10's value.", "zero_point_term_to_add_eV": {"r²SCAN+rVV10": 0.05}}, {"quantity": "reaction energy", "definition": "The energy of the products apart less that of the surface before the step. It's negative where the step releases energy. The surface after was relaxed from this path's end, and may not be in its lowest form.", "eV": {"r²SCAN+rVV10": 1.35, "rev-vdW-DF2": 0.84, "RPBE": -0.1, "r²SCAN+rVV10 on a finer k-mesh": 1.37}, "agreement": "The slab's 2 methods with dispersion agree on the sign, and span 0.51 eV, or 38% of r²SCAN+rVV10's value. RPBE, without dispersion, has the opposite sign to r²SCAN+rVV10.", "zero_point_term_to_add_eV": {"r²SCAN+rVV10": 0.05}}, {"quantity": "reaction energy before anything leaves", "definition": "The energy of the path's end less that of the surface before the step.", "eV": {"r²SCAN+rVV10": 0.62, "rev-vdW-DF2": 0.54, "RPBE": 0.46, "r²SCAN+rVV10 on a finer k-mesh": 0.57}, "agreement": "The slab's 2 methods with dispersion agree on the sign, and span 0.08 eV, or 13% of r²SCAN+rVV10's value. RPBE, without dispersion, has the same sign as r²SCAN+rVV10.", "zero_point_term_to_add_eV": {"r²SCAN+rVV10": 0.0}}, {"quantity": "desorption energy of what leaves", "definition": "The energy of the products apart less that of the path's end. It includes the surface's relaxation afterwards, and no barrier to it was searched for.", "eV": {"r²SCAN+rVV10": 0.73, "rev-vdW-DF2": 0.3, "RPBE": -0.56, "r²SCAN+rVV10 on a finer k-mesh": 0.81}, "agreement": "The slab's 2 methods with dispersion agree on the sign, and span 0.43 eV, or 59% of r²SCAN+rVV10's value. RPBE, without dispersion, has the opposite sign to r²SCAN+rVV10.", "zero_point_term_to_add_eV": {"r²SCAN+rVV10": 0.05}}], "notes": ["A separate search over sites and conformers found no product of this equation alone that lies more than 0.05 eV below this path's."], "states": {"about": "All of these are r²SCAN+rVV10's, unless a key names another method. An atom's number is its place in the cell, and a bonded neighbour is any atom within about 1.3 times the sum of the covalent radii, which at a saddle can be a mere contact. Energies count from the surface before the step, with any arriving gas far away. An imaginary wavenumber is from DFT's curvature along a direction that the optimiser's model gave, so its size is a lower limit. Stiff vibrations are the harmonic ones above 1300 cm⁻¹, of the atoms around the reacting bonds alone. Where a molecule has no bound empty level, its LUMO is a state of its box. A d band's centre is taken from 10 eV below the Fermi level to 5 eV above. The dipole is the whole cell's, and is positive where its positive end is on top.", "in_order": [{"state": "the surface before the step", "is": "a minimum", "energy_eV": 0.0, "lengths_Å": {"Si65–Cl69": 4.26, "Si65–Cu53": 2.47, "Si65–Cu56": 2.41, "Si65–Cu57": 2.39, "Cl69–Cu59": 2.37, "Cl69–Cu60": 2.35, "Cl69–Cu64": 2.37, "H68–Cu57": 1.78}, "stiff_vibrations_per_cm": [1698, 2164, 2167], "bonded_neighbours_Å": {"Cu53": "Si65 2.47, 9 Cu at 2.48 to 2.57", "Cu56": "Si65 2.41, 9 Cu at 2.47 to 2.59", "Cu57": "H68 1.78, Si65 2.39, 9 Cu at 2.50 to 2.59", "Cu59": "Cl69 2.37, 9 Cu at 2.47 to 2.60", "Cu60": "Cl69 2.35, 9 Cu at 2.46 to 2.59", "Cu64": "Cl69 2.37, 9 Cu at 2.48 to 2.60", "Si65": "H67 1.49, H66 1.49, H68 1.58, Cu57 2.39, Cu56 2.41, Cu53 2.47", "H68": "Si65 1.58, Cu57 1.78", "Cl69": "Cu60 2.35, Cu59 2.37, Cu64 2.37"}, "bader_charges_e": {"Cu53": -0.03, "Cu56": -0.05, "Cu57": 0.06, "Cu59": 0.14, "Cu60": 0.14, "Cu64": 0.14, "Si65": 1.91, "H68": -0.62, "Cl69": -0.55}, "work_function_eV": 4.86, "d_band_centres_from_the_fermi_level_eV": {"Cu53": -2.95, "Cu56": -3.0, "Cu57": -3.15, "Cu59": -2.78, "Cu60": -2.78, "Cu64": -2.77}, "dipole_e_Å": 0.04}, {"state": "the path's start", "is": "a minimum", "energy_eV": 0.03, "lengths_Å": {"Si65–Cl69": 4.47, "Si65–Cu53": 2.28, "Si65–Cu56": 2.38, "Si65–Cu57": 2.38, "Cl69–Cu59": 2.37, "Cl69–Cu60": 2.36, "Cl69–Cu64": 2.37, "H68–Cu57": 1.77}, "other_bonds_since_the_reactants": "Cu56–H67 formed"}, {"state": "the saddle", "is": "a saddle", "energy_eV": 0.96, "lengths_Å": {"Si65–Cl69": 2.69, "Si65–Cu53": 2.46, "Si65–Cu56": 2.29, "Si65–Cu57": 2.29, "Cl69–Cu59": 3.48, "Cl69–Cu60": 2.28, "Cl69–Cu64": 3.48, "H68–Cu57": 1.66}, "angles_deg": {"Cu53–Si65–Cl69": 145, "Cu56–Si65–Cl69": 88, "Cu57–Si65–Cl69": 88, "Cu59–Cl69–Si65": 119, "Cu60–Cl69–Si65": 80, "Cu64–Cl69–Si65": 119}, "imaginary_wavenumber_per_cm": 210, "stiff_vibrations_per_cm": [1430, 1489, 2240], "bonded_neighbours_Å": {"Cu53": "Si65 2.46, 9 Cu at 2.50 to 2.56", "Cu56": "H67 1.66, Si65 2.29, 9 Cu at 2.46 to 2.70", "Cu57": "H68 1.66, Si65 2.29, 9 Cu at 2.46 to 2.70", "Cu59": "9 Cu at 2.45 to 2.53", "Cu60": "Cl69 2.28, 9 Cu at 2.50 to 2.62", "Cu64": "9 Cu at 2.45 to 2.53", "Si65": "H66 1.48, H68 1.63, H67 1.63, Cu56 2.29, Cu57 2.29, Cu53 2.46, Cl69 2.69", "H68": "Si65 1.63, Cu57 1.66", "Cl69": "Cu60 2.28, Si65 2.69"}, "bader_charges_e": {"Cu53": -0.09, "Cu56": 0.03, "Cu57": 0.03, "Cu59": 0.01, "Cu60": 0.16, "Cu64": 0.01, "Si65": 1.96, "H68": -0.56, "Cl69": -0.6}, "work_function_eV": 4.97, "dipole_e_Å": -0.01, "other_bonds_since_the_reactants": "Cu56–H67 formed"}, {"state": "the path's end", "is": "a minimum", "energy_eV": 0.62, "lengths_Å": {"Si65–Cl69": 2.11, "Si65–Cu53": 3.03, "Si65–Cu56": 2.31, "Si65–Cu57": 2.31, "Cl69–Cu59": 3.91, "Cl69–Cu60": 2.82, "Cl69–Cu64": 3.9, "H68–Cu57": 1.62}, "stiff_vibrations_per_cm": [1433, 1477, 2223], "bonded_neighbours_Å": {"Cu53": "9 Cu at 2.48 to 2.55", "Cu56": "H67 1.62, Si65 2.31, 9 Cu at 2.50 to 2.60", "Cu57": "H68 1.62, Si65 2.31, 9 Cu at 2.50 to 2.60", "Cu59": "9 Cu at 2.47 to 2.52", "Cu60": "9 Cu at 2.49 to 2.59", "Cu64": "9 Cu at 2.47 to 2.52", "Si65": "H66 1.48, H68 1.69, H67 1.69, Cl69 2.11, Cu57 2.31, Cu56 2.31", "H68": "Cu57 1.62, Si65 1.69", "Cl69": "Si65 2.11"}, "bader_charges_e": {"Cu53": -0.03, "Cu56": -0.01, "Cu57": -0.01, "Cu59": -0.02, "Cu60": 0.06, "Cu64": -0.02, "Si65": 2.27, "H68": -0.51, "Cl69": -0.76}, "work_function_eV": 4.75, "dipole_e_Å": 0.09, "other_bonds_since_the_reactants": "Cu56–H67 formed"}, {"state": "the surface after the step", "is": "a minimum", "bonded_neighbours_Å": {"Cu53": "9 Cu at 2.50 to 2.52", "Cu56": "9 Cu at 2.50 to 2.52", "Cu57": "9 Cu at 2.50 to 2.52", "Cu59": "9 Cu at 2.50 to 2.52", "Cu60": "9 Cu at 2.50 to 2.52", "Cu64": "9 Cu at 2.50 to 2.52"}, "bader_charges_e": {"Cu53": -0.03, "Cu56": -0.03, "Cu57": -0.03, "Cu59": -0.03, "Cu60": -0.03, "Cu64": -0.03}, "work_function_eV": 4.93, "dipole_e_Å": 0.0}, {"state": "the leaving gas", "is": "a molecule of SiH₃Cl", "lengths_Å": {"Si65–Cl69": 2.05}, "stiff_vibrations_per_cm": [2247, 2257, 2257], "bonded_neighbours_Å": {"Si65": "H68 1.48, H67 1.48, H66 1.48, Cl69 2.05", "H68": "Si65 1.48", "Cl69": "Si65 2.05"}, "bader_charges_e": {"Si65": 2.85, "H68": -0.68, "Cl69": -0.79}, "homo_lumo_gap_eV": {"r²SCAN+rVV10": 7.31}}]}, "structures": {"about": "Positions in Å of the reacting groups and the atoms that hold them, with the vacuum along +z. The slab is periodic in its plane, so two bonded atoms may be printed a cell apart. The minima and saddles are r²SCAN+rVV10's.", "the path's start": "Cu53 2.48 5.84 12.14; Cu56 3.73 3.56 12.22; Cu57 5.07 5.89 12.22; Cu59 7.54 1.41 12.19; Cu60 6.27 3.64 12.14; Cu64 8.84 3.67 12.19; Si65 3.65 5.16 13.97; H66 3.17 5.44 15.35; H67 3.94 3.61 13.98; H68 5.13 5.69 13.98; Cl69 7.51 2.93 14.02", "the saddle": "Cu53 2.50 5.82 12.19; Cu56 3.70 3.57 12.16; Cu57 5.05 5.91 12.16; Cu59 7.55 1.44 12.13; Cu60 6.32 3.62 12.21; Cu64 8.82 3.64 12.13; Si65 3.98 4.97 13.96; H66 3.47 5.26 15.31; H67 3.65 3.38 13.80; H68 5.19 6.05 13.81; Cl69 6.26 3.65 14.49", "the path's end": "Cu53 2.49 5.83 12.12; Cu56 3.74 3.61 12.20; Cu57 5.03 5.86 12.20; Cu59 7.55 1.45 12.13; Cu60 6.32 3.62 12.16; Cu64 8.81 3.64 12.13; Si65 4.47 4.69 14.11; H66 3.63 5.17 15.22; H67 3.61 3.27 13.77; H68 5.27 6.14 13.77; Cl69 6.14 3.73 14.97"}, "notes_on_the_results": {"doubts": ["At the path's end the leaving molecule's central atom is still bonded to the metal. Its release may have a saddle of its own, which wasn't sought, so the largest rise may be too low.", "Another proposed path, which might be lower, came to nothing in DFT. It reacted in another way first."]}, "run_times": ["search for the lowest product with the learned potential PET-MAD and D3(BJ), 2 runs (69 atoms): 107 to 205 s each on 16 vCPUs (AMD EPYC, Intel Xeon).", "first guesses at the step's saddles with the learned potential PET-MAD and D3(BJ), 3 runs (69 atoms): 225 to 522 s each on 16 vCPUs (AMD EPYC, Intel Xeon).", "relaxations with a learned potential, and not DFT, 2 runs (64 to 69 atoms): 5 to 41 s each on one shared H100.", "checks of the proposed structures with the learned potential PET-MAD and D3(BJ), 4 runs (69 atoms): 21 to 91 s each on 8 vCPUs (AMD EPYC, Intel Xeon).", "r²SCAN+rVV10 relaxation in our DFT code, with the learned potential PET-MAD choosing the steps, 9 runs (64 to 69 atoms): 60 to 202 s each on 16 vCPUs (AMD EPYC, Intel Xeon).", "r²SCAN+rVV10 single point in our DFT code, with a search for lower electronic states, 12 runs (64 to 69 atoms): 388 to 1,670 s each on 16 vCPUs (AMD EPYC, Intel Xeon, Intel Xeon 6975P-C).", "r²SCAN+rVV10 relaxation of a molecule in our DFT code, with the learned potential PET-MAD choosing the steps, 3 runs (5 atoms): 15 to 24 s each on 8 vCPUs (AMD EPYC).", "r²SCAN+rVV10 single point of a molecule in our DFT code, with a search for lower electronic states, 5 runs (5 atoms): 16 to 30 s each on 8 vCPUs (AMD EPYC, AMD EPYC 9755).", "search for the step's paths with the learned potential PET-MAD and D3(BJ), 2 runs (69 atoms): 3,069 to 5,336 s each on 16 vCPUs (AMD EPYC).", "searches for saddles and their ends with a learned potential, and not DFT, 6 runs (69 atoms): 2 to 206 s each on one shared H100.", "turning groups about their bonds, with no energies, 2 runs: 2 to 3 s each on 4 vCPUs (AMD EPYC).", "r²SCAN+rVV10 search for saddles and their ends in our DFT code, with the learned potential PET-MAD choosing the steps, 2 runs (69 atoms): 15,738 to 26,639 s each on 16 vCPUs (AMD EPYC, Intel Xeon).", "rev-vdW-DF2 single point of a molecule in our DFT code, with a search for lower electronic states, 2 runs (5 atoms): 15 to 18 s each on 8 vCPUs (AMD EPYC, AMD EPYC 9755).", "RPBE single point of a molecule in our DFT code, with a search for lower electronic states, 2 runs (5 atoms): 9 s each on 8 vCPUs (AMD EPYC, Intel Xeon).", "rev-vdW-DF2 single point in our DFT code, with a search for lower electronic states, 2 runs (64 to 69 atoms): 295 to 751 s each on 16 vCPUs (Intel Xeon).", "RPBE single point in our DFT code, with a search for lower electronic states, 2 runs (64 to 69 atoms): 318 to 461 s each on 16 vCPUs (AMD EPYC 9755).", "r²SCAN+rVV10 single point in our DFT code, with a search for lower electronic states, 2 runs (64 to 69 atoms): 592 to 869 s each on 32 vCPUs (AMD EPYC, Intel Xeon).", "r²SCAN+rVV10 force constants by finite differences in our DFT code, 5 runs (64 to 69 atoms): 1,008 to 3,925 s each on 16 vCPUs (AMD EPYC, Intel Xeon).", "r²SCAN+rVV10 force constants by finite differences in our DFT code, 2 runs (5 atoms): 64 to 128 s each on 8 vCPUs (AMD EPYC, AMD EPYC 9755).", "rev-vdW-DF2 single points on 3 structures in our DFT code, with a search for lower electronic states (69 atoms): 2,046 s on 16 vCPUs (Intel Xeon).", "RPBE single points on 3 structures in our DFT code, with a search for lower electronic states (69 atoms): 735 s on 16 vCPUs (AMD EPYC).", "r²SCAN+rVV10 single points on 3 structures in our DFT code, with a search for lower electronic states (69 atoms): 2,402 s on 32 vCPUs (Intel Xeon)."]}